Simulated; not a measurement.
{"formula": "CsAu3Se2", "space_group": "P-3m1", "property": "relaxed structure and formation energy", "method": {"name": "r²SCAN+rVV10", "program": "our DFT code", "known_error": "On compounds with a large volume per atom in our tests, it missed measured formation enthalpies by 0.06 eV per atom and volumes by 1.7% on average. Its competing phases and elements may have used one too. Put on one zero, their energies agreed within 0.13 meV per atom in nine of ten, but about one magnetic run in fifty ended in another state."}, "notes": ["A learned potential took the relaxation's first steps, and DFT finished it. No distortion of lower symmetry was looked for, except any that an order of spins or orbitals brings, so the crystal may be unstable against one.", "The values with spin–orbit coupling rest on a further run, with no atom moved. All the others leave it out. In our tests on six compounds, our DFT code and VASP differed by 0.01 eV per atom on average in the coupling's effect on the formation energy.", "The hull is built from a list of measured and predicted phases of these elements, in the same method. Most of those were relaxed by a learned potential and then loosely by DFT, which in a few left the potential's cell as it was.", "In our tests the cohesive energies of 22 transition metals missed by 0.4 eV per atom on average, and a compound carries its elements' errors in proportion.", "The formation energy is relative to bcc Cs, fcc Au and trigonal Se.", "The gap in r²SCAN+rVV10 is typically 20 to 30% too narrow, by our tests.", "With spin–orbit coupling a gap in r²SCAN+rVV10 is usually too narrow, so it needn't be nearer the real one than the gap without."], "structure": {"cell": {"a": 6.282, "c": 5.144}, "sites": [["Cs", "1a", 0, 0, 0], ["Au", "3f", 0.5, 0, 0.5], ["Se", "2d", "1/3", "2/3", 0.1796]], "relaxed_in": "r²SCAN+rVV10", "before_relaxation": {"source": "a measured one from the Crystallography Open Database", "space_group": "P-3m1", "cell": {"a": 6.281, "c": 5.205}, "sites": [["Cs", "1a", 0, 0, 0], ["Au", "3f", 0.5, 0, 0.5], ["Se", "2d", "1/3", "2/3", 0.1879]]}}, "values": {"formation_energy_eV_per_atom": -0.477, "energy_above_hull_meV_per_atom": 0, "cohesive_energy_eV_per_atom": 3.41, "band_gap_eV": 1.96, "gap_is_direct": false, "least_direct_gap_eV": 2.16, "density_g_per_cm3": 8.33, "volume_Å3_per_atom": 29.3, "magnetic_order": "none", "formation_energy_with_spin_orbit_eV_per_atom": -0.455, "band_gap_with_spin_orbit_eV": 1.79, "least_direct_gap_with_spin_orbit_eV": 1.82, "dimensions_of_bonding": 3, "is_polar": false, "nearest_neighbours_Å": {"Au–Se": 2.45, "Cs–Se": 3.74}, "neighbours": {"Cs": "6 Se at 3.74 Å", "Au": "2 Se at 2.45 Å (180° apart) and 4 Au at 3.14 Å", "Se": "3 Au at 2.45 Å and 3 Cs at 3.74 Å"}, "lowest_mixture_of_other_formulas": [{"formula": "CsAuSe2", "space_group": "P4/mbm", "share_of_atoms": 0.667, "formation_energy_eV_per_atom": -0.714, "structure_is_by_analogy": true}, {"formula": "Au", "share_of_atoms": 0.333}], "energy_above_that_mixture_meV_per_atom": -1}, "measured": ["Measured at an unlisted temperature: a = 6.281 Å and c = 5.205 Å (Klepp and Weithaler, Journal of Alloys and Compounds, 1996; COD 1510490). The relaxed volume is 1.1% smaller. In the measured cell, the relaxed fractional coordinates put every atom within 0.05 Å of its measured place.", "Measured: volume 29.64 Å³/atom (diffraction)."], "repeats": [{"of": "relaxation and ground state", "report": ["VASP relaxed CsAu₃Se₂ again in r²SCAN+rVV10, from our DFT code's structure but with its own starting spins, with VASP's own PAW files and energies of the elements. Our DFT code's values are in brackets.", "It has space group P-3m1, with a = 6.336 Å (6.282 Å), c = 5.089 Å (5.144 Å), and no atom shifted by more than 0.001 Å within the cell.", "Formation energy: −0.483 eV per atom (−0.477).", "Volume: 29.49 Å³ per atom (29.30).", "Gap: 2.06 eV (1.96)."], "run_times": {"this_calculation": ["The learned potential PET-OMat, finite-difference Hessian to precondition DFT's relaxation (6 atoms): 8 s on 4 vCPUs (AMD EPYC)."]}}], "notes_on_the_results": {"notes": ["Learned potentials relaxed some other structures of this formula and put them higher, and DFT didn't calculate them. The nearest is in space group C2/m, and is estimated to lie about 120 meV per atom higher.", "The relaxed crystal is itself among the listed phases, one from the Materials Project, and the Materials Project or the COD lists a sample in its space group.", "No moments survive from a start with parallel spins.", "The band gap is indirect, from A to M. The least direct gap lies at A."]}, "run_times": {"relaxation_and_ground_state": ["Our DFT code, r²SCAN+rVV10 single point, 3 runs (6 atoms): from 6 s (48 k-points) to 9 s (243 k-points) on 4 vCPUs (AMD EPYC), summing to 23 s.", "Our DFT code, r²SCAN+rVV10 relaxation (6 atoms, 60 k-points, 6 steps): 11 s on 4 vCPUs (AMD EPYC).", "Our DFT code, r²SCAN+rVV10 single point with band energies, 4 runs (6 atoms, 80 k-points): from 5 s (bands at 16 k-points) to 8 s (bands at 52 k-points) on 4 vCPUs (AMD EPYC), summing to 24 s.", "Our DFT code, r²SCAN+rVV10+SOC single point with band energies (6 atoms, 48 k-points, bands at 9 k-points): 24 s on 4 vCPUs (AMD EPYC).", "Our DFT code, r²SCAN+rVV10+SOC single point with band energies (6 atoms, 48 k-points, with a search for the band edges over many further k-points): 11 s on 16 vCPUs (AMD EPYC).", "Together these used 8.4 vCPU-minutes."]}}